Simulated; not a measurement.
{"formula": "VTeI", "space_group": "P2_1/m", "property": "magnetic ground state among collinear orders", "method": {"name": "r²SCAN+rVV10", "program": "dft", "known_error": "On insulators without a U in our tests, it told rightly whether a magnet has a net moment or is an antiferromagnet in 124 of 135, missed measured ordered moments by 0.4 μB on average, and gave an order to 9 of 22 that really have none. Its competing phases and elements may have used any of our builds. Put on one zero, their energies agreed within 0.13 meV per atom in nine of ten, but about one magnetic run in fifty ended in another state."}, "notes": ["The moments are spins alone, and a site's is that within a sphere whose radius is about 0.4 of its atom's shortest bond.", "The values with spin–orbit coupling rest on a further run, with no atom moved and the spins started along c. All the others leave it out.", "Without a U, the gap in r²SCAN+rVV10 of a compound with moments on an open d shell can be several times too narrow."], "caution": "Some of these results are doubtful; see the notes after them.", "structure": {"cell": {"a": 6.608, "b": 3.934, "c": 6.716, "beta": 90.68}, "sites": [["V", "2e", 0.2057, 0.25, 0.4987], ["Te", "2e", 0.9129, 0.25, 0.7593], ["I", "2e", 0.5816, 0.25, 0.2745]], "relaxed_in": "r²SCAN+rVV10", "starting_structure": "a calculated one from the Alexandria database"}, "values": {"magnetic_order": "ferromagnetic", "kind_of_order_is_decided_in_this_method": true, "net_moment_μB_per_formula_unit": 2.0, "magnetisation_T": 0.27, "site_moments_μB": {"V": 2.05, "Te": -0.17, "I": -0.07}, "with_spin_orbit": {"sizes_of_spin_moments_μB": {"V": 2.05, "Te": 0.16}, "net_spin_moment_μB_per_formula_unit": 2.01}, "without_it_on_the_same_k_points": {"sizes_of_spin_moments_μB": {"V": 2.05, "Te": 0.17}, "net_spin_moment_μB_per_formula_unit": 2.0}, "list_of_orders": [{"order": "parallel spins", "energy_meV_per_magnetic_atom": 0}, {"order": "spins opposed in none of the V–V pairs at 3.36 Å, none at 4.36 Å and all at 6.72 Å", "energy_meV_per_magnetic_atom": 3.6}, {"order": "spins opposed in none of the V–V pairs at 3.36 Å, all at 4.36 Å and none at 6.72 Å", "energy_meV_per_magnetic_atom": 13.7}, {"order": "spins opposed in none of the V–V pairs at 3.36 Å, all at 4.36 Å and all at 6.72 Å", "energy_meV_per_magnetic_atom": 16.0}, {"order": "spins opposed in all of the V–V pairs at 3.36 Å, none at 4.36 Å and all at 6.72 Å", "energy_meV_per_magnetic_atom": 310}]}, "ground_state": {"method": "r²SCAN+rVV10", "program": "dft", "energy_above_hull_meV_per_atom": 58}, "notes_on_the_results": {"notes": ["By their coarse meshes of k-points, the list's energies can be several meV off.", "This is the lowest state found from 19 collinear starts. The list's distances and energies, per V, are from rougher runs with fewer k-points, on the structure relaxed from parallel spins. With the two compared states relaxed and with the full k-points, the best other state lies 3.6 meV per V higher. The list leaves out further states, from +93 up. In the list, the state at +310 is a metal."]}}